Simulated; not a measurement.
{"formula": "Zr2TiGa", "space_group": "P4/mmm", "property": "magnetic ground state among collinear orders", "method": {"name": "r²SCAN", "program": "dft", "known_error": "On metals with no moment on V to Ni or in an f shell in our tests, it told rightly whether a magnet has a net moment or is an antiferromagnet in 4 of 7, gave moments to 7 of 18 that have no magnetic order, and made weak magnets' moments several times too large. Its competing phases and elements may have used any of our builds. Put on one zero, their energies agreed within 0.13 meV per atom in nine of ten, but about one magnetic run in fifty ended in another state."}, "notes": ["The moments are spins alone, and a site's is that within a sphere whose radius is about 0.4 of its atom's shortest bond."], "caution": "Some of these results are doubtful; see the notes after them.", "values": {"magnetic_order": "antiferromagnetic", "kind_of_order_is_decided_in_this_method": true, "net_moment_μB_per_formula_unit": 0.0, "site_moments_μB": {"Ti": [1.53, -1.53], "Ga": [0.08, -0.08]}, "list_of_orders": [{"order": "spins opposed in none of the Ti–Ti pairs at 4.03 Å and half at 4.38 Å", "energy_meV_per_magnetic_atom": -77}, {"order": "the ground state's order (spins opposed in all of the Ti–Ti pairs at 4.03 Å and none at 4.38 Å)", "energy_meV_per_magnetic_atom": -61}, {"order": "spins opposed in all of the Ti–Ti pairs at 4.03 Å and all at 4.38 Å (1.0 μB on Ti)", "energy_meV_per_magnetic_atom": -10.5}, {"order": "spins opposed in none of the Ti–Ti pairs at 4.03 Å and all at 4.38 Å (0.9 μB on Ti)", "energy_meV_per_magnetic_atom": -4.2}, {"order": "no moments", "energy_meV_per_magnetic_atom": 0}]}, "structure": {"cell": {"a": 4.5, "c": 3.863}, "sites": [["Zr", "2e", 0, 0.5, 0.5], ["Ti", "1a", 0, 0, 0], ["Ga", "1c", 0.5, 0.5, 0]], "relaxed_in": "r²SCAN", "starting_structure": "a calculated one from the Alexandria database"}, "ground_state": {"method": "r²SCAN", "program": "dft", "energy_above_hull_meV_per_atom": 66}, "notes_on_the_results": {"notes": ["By their coarse meshes of k-points, the list's energies can be several meV off.", "Spins are opposed in all of the Ti–Ti pairs at 3.86 Å and in none at 4.50 Å. The spins form alternating (001) layers, 3.9 Å apart. Only some starts reach its moments, and DFT often gives such a metal moments that the real one lacks, so this one's may not be real.", "This is the lowest state found from 15 collinear starts. The list's distances and energies, per Ti, are from rougher runs with fewer k-points, on one structure from earlier in the search, far from the final one. With the two compared states relaxed and with the full k-points, this state lies 57 meV per Ti below the state without moments. The order that is lowest in the list ends 19.3 meV per Ti above this one. The list leaves out further states, from −2.3 up."]}}